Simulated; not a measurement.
{"formula": "Sr2Co2O5", "space_group": "P4/mmm", "property": "effective masses", "method": {"name": "r²SCAN+U without spin–orbit coupling or phonons, as the bare bands' conductivity masses, averaged over each edge's carriers at 300 K", "program": "The DFT code and BoltzTraP2 26.3.1"}, "notes": ["A carrier's mass is the harmonic mean over directions.", "The distance to the next band is the least at one k-point, among the states within 0.1 eV of the edge.", "The masses are averaged over magnetic domains.", "The moments are held in their order, which a real crystal may have lost at 300 K. Another order, even of nearly the same energy, can halve or double a heavy mass.", "These masses can depend strongly on the U, and with the same U two codes differed by a quarter in one of our tests. Real carriers in such a crystal may hop as small polarons, which are left out.", "The remaining notes are on the crystal's structure and ground state.", "In our tests on oxides, the gap in r²SCAN with a U missed measured ones by 0.5 eV on average, and was about as often too wide as too narrow.", "r²SCAN+U can choose the wrong magnetic order, or give one to a crystal that really has none."], "caution": "Some of these results are doubtful; see the notes after them.", "structure": {"cell": {"a": 5.57, "c": 3.619}, "sites": [["Sr", "2e", 0, 0.5, 0.5], ["Co", "1a", 0, 0, 0], ["Co", "1c", 0.5, 0.5, 0], ["O", "1b", 0, 0, 0.5], ["O", "4j", 0.2667, 0.2667, 0]], "relaxed_in": "r²SCAN+U (U = 2.3 eV on Co)", "starting_structure": "a calculated one from the Materials Project"}, "values": {"electron_mass_mₑ": 0.79, "electron_masses_by_direction_mₑ": {"in the ab plane": 0.72, "along c": 1.0}, "electron_density_of_states_mass_mₑ": 0.75, "effective_density_of_conduction_states_at_300_K_per_cm3": 1.6e+19, "distance_to_the_next_conduction_band_of_its_spin_eV": 0.2, "hole_mass_mₑ": 4.3, "hole_masses_by_direction_mₑ": {"in the ab plane": 3.2, "along c": 12}, "hole_density_of_states_mass_mₑ": 4.1, "effective_density_of_valence_states_at_300_K_per_cm3": 2.1e+20, "distance_to_the_next_valence_band_of_its_spin_eV": 0.34}, "ground_state": {"method": "r²SCAN+U", "program": "dft", "energy_above_hull_meV_per_atom": 32, "magnetic_order": "antiferromagnetic", "kind_of_order_is_decided_in_this_method": false}, "notes_on_the_results": {"notes": ["The gap of these bands, 0.92 eV, is well under HSE06's, 2.53, but HSE06 can overstate the gaps of such compounds, so either may be the nearer.", "The magnetic cell is twice as large as the crystal's primitive cell. That folds the bands, so the next band can be the same one, brought from another wavevector.", "The remaining notes are on the crystal's structure and ground state.", "Another structure of this formula, one from the Materials Project in space group Pnma, lies 31 meV per atom below the crystal."], "on_the_method": {"known_error": "We have no test on magnets or on bands as narrow as its holes', whose masses depend strongly on the functional and the U, and whose real carriers often hop as small polarons."}}, "run_times": {"this_property": ["r²SCAN+U single point with band energies, 5 runs (18 atoms, 200 k-points, spin-polarised): from 22 s (bands at 74 k-points) to 57 s (bands at 320 k-points) on 16 vCPUs (Intel Xeon), summing to 3.2 min.", "BoltzTraP2, band interpolation and Boltzmann transport (18 atoms, 12 bands, 534 irreducible k-points): 10 s on 4 vCPUs (Intel Xeon).", "Together these used 53 vCPU-minutes."]}}